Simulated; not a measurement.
{"formula": "CdZnO2", "space_group": "Pna2_1", "property": "shifts of the vibrations at Γ with pressure", "method": {"name": "harmonic modes at Γ, from force constants by perturbation theory in r²SCAN, in cells with 2% less and more volume, with the shape and atoms relaxed", "program": "The DFT code, with our own scripts for the modes and their slopes", "known_error": "In our tests on 14 insulators without moments, half of 62 measured slopes, all under 10 cm⁻¹ per GPa, were met within 0.4, and nine in ten within 1.1."}, "notes": ["A Grüneisen parameter is −d ln ν/d ln V, and a slope is that times the frequency over the bulk modulus, both at zero pressure and 0 K.", "In our tests, two codes' Grüneisen parameters differed by up to 0.15 for lines above 170 cm⁻¹, and mostly by up to 0.4 for those from 90 to 150, and none under 90 was compared. For a line near 90 cm⁻¹ that pressure softens fast, they were −5.9 and −4.4.", "Polar modes are taken at their transverse frequencies.", "The remaining notes are on the crystal's structure and ground state.", "The gap of an oxide of Zn, Cd, In or tetravalent Sn in r²SCAN is often half the real one."], "caution": "The crystal's structure or ground state is in some doubt; see the notes after the results.", "structure": {"cell": {"a": 5.896, "b": 6.891, "c": 5.452}, "sites": [["Cd", "4a", 0.0898, 0.1229, 0], ["Zn", "4a", 0.0765, 0.6266, 0.0028], ["O", "4a", 0.0614, 0.6076, 0.3634], ["O", "4a", 0.1004, 0.1423, 0.4069]], "relaxed_in": "r²SCAN", "starting_structure": "a calculated one from the Alexandria database"}, "values": {"highest_mode_slope_cm-1_per_GPa": 6.2, "highest_mode_gruneisen_parameter": 1.48, "least_gruneisen_parameter_of_modes_from_50_cm-1": -3.0, "modes": [{"frequency_cm-1": 61, "symmetry": "B1", "allowed_in": "Raman and infrared", "gruneisen_parameter": -3.0, "slope_cm-1_per_GPa": -1.4, "kinetic_energy_and_motion": "Cd 65%, Zn 24%"}, {"frequency_cm-1": 64, "symmetry": "A1", "allowed_in": "Raman and infrared", "gruneisen_parameter": -2.1, "slope_cm-1_per_GPa": -1.1, "kinetic_energy_and_motion": "Cd 82%"}, {"frequency_cm-1": 65, "symmetry": "A2", "allowed_in": "Raman", "gruneisen_parameter": -2.3, "slope_cm-1_per_GPa": -1.2, "kinetic_energy_and_motion": "Cd 66%, Zn 22%"}, {"frequency_cm-1": 83, "symmetry": "A2", "allowed_in": "Raman", "gruneisen_parameter": -0.2, "slope_cm-1_per_GPa": -0.1, "kinetic_energy_and_motion": "Cd 91%"}, {"frequency_cm-1": 88, "symmetry": "A1", "allowed_in": "Raman and infrared", "gruneisen_parameter": -1.6, "slope_cm-1_per_GPa": -1.1, "kinetic_energy_and_motion": "Cd 72%, Zn 19%"}, {"frequency_cm-1": 92, "symmetry": "B1", "allowed_in": "Raman and infrared", "gruneisen_parameter": -0.5, "slope_cm-1_per_GPa": -0.4, "kinetic_energy_and_motion": "Cd 68%, Zn 24%"}, {"frequency_cm-1": 93, "symmetry": "B2", "allowed_in": "Raman and infrared", "gruneisen_parameter": -0.9, "slope_cm-1_per_GPa": -0.7, "kinetic_energy_and_motion": "Cd 67%, Zn 25%"}, {"frequency_cm-1": 107, "symmetry": "A2", "allowed_in": "Raman", "gruneisen_parameter": -0.8, "slope_cm-1_per_GPa": -0.7, "kinetic_energy_and_motion": "Zn 47%, Cd 43%"}, {"frequency_cm-1": 114, "symmetry": "B2", "allowed_in": "Raman and infrared", "gruneisen_parameter": -0.1, "slope_cm-1_per_GPa": 0.0, "kinetic_energy_and_motion": "Cd 92%"}, {"frequency_cm-1": 115, "symmetry": "A1", "allowed_in": "Raman and infrared", "gruneisen_parameter": -0.7, "slope_cm-1_per_GPa": -0.6, "kinetic_energy_and_motion": "Zn 74%, Cd 16%"}, {"frequency_cm-1": 129, "symmetry": "A2", "allowed_in": "Raman", "gruneisen_parameter": -0.2, "slope_cm-1_per_GPa": -0.2, "kinetic_energy_and_motion": "Zn 53%, Cd 39%"}, {"frequency_cm-1": 134, "symmetry": "B1", "allowed_in": "Raman and infrared", "gruneisen_parameter": -0.1, "slope_cm-1_per_GPa": -0.1, "kinetic_energy_and_motion": "Zn 55%, Cd 38%"}, {"frequency_cm-1": 138, "symmetry": "A1", "allowed_in": "Raman and infrared", "gruneisen_parameter": 0.0, "slope_cm-1_per_GPa": 0.0, "kinetic_energy_and_motion": "Zn 61%, Cd 31%"}, {"frequency_cm-1": 147, "symmetry": "B2", "allowed_in": "Raman and infrared", "gruneisen_parameter": -0.2, "slope_cm-1_per_GPa": -0.2, "kinetic_energy_and_motion": "Zn 66%, Cd 27%"}, {"frequency_cm-1": 184, "symmetry": "B1", "allowed_in": "Raman and infrared", "gruneisen_parameter": 1.04, "slope_cm-1_per_GPa": 1.5, "kinetic_energy_and_motion": "Zn 60%, Cd 33%"}, {"frequency_cm-1": 189, "symmetry": "A2", "allowed_in": "Raman", "gruneisen_parameter": 1.1, "slope_cm-1_per_GPa": 1.6, "kinetic_energy_and_motion": "Zn 62%, Cd 32%"}, {"frequency_cm-1": 208, "symmetry": "A2", "allowed_in": "Raman", "gruneisen_parameter": 0.95, "slope_cm-1_per_GPa": 1.6, "kinetic_energy_and_motion": "Zn 84%"}, {"frequency_cm-1": 210, "symmetry": "A1", "allowed_in": "Raman and infrared", "gruneisen_parameter": 1.28, "slope_cm-1_per_GPa": 2.1, "kinetic_energy_and_motion": "Zn 72%, Cd 26%"}, {"frequency_cm-1": 211, "symmetry": "B2", "allowed_in": "Raman and infrared", "gruneisen_parameter": 1.36, "slope_cm-1_per_GPa": 2.2, "kinetic_energy_and_motion": "Zn 72%, Cd 25%"}, {"frequency_cm-1": 222, "symmetry": "B2", "allowed_in": "Raman and infrared", "gruneisen_parameter": 1.19, "slope_cm-1_per_GPa": 2.1, "kinetic_energy_and_motion": "Zn 75%, Cd 23%"}, {"frequency_cm-1": 225, "symmetry": "B1", "allowed_in": "Raman and infrared", "gruneisen_parameter": 0.9, "slope_cm-1_per_GPa": 1.6, "kinetic_energy_and_motion": "Zn 72%, Cd 24%"}, {"frequency_cm-1": 333, "symmetry": "A1", "allowed_in": "Raman and infrared", "gruneisen_parameter": 1.65, "slope_cm-1_per_GPa": 4.3, "kinetic_energy_and_motion": "O 85%"}, {"frequency_cm-1": 352, "symmetry": "A2", "allowed_in": "Raman", "gruneisen_parameter": 1.59, "slope_cm-1_per_GPa": 4.4, "kinetic_energy_and_motion": "O 92%"}, {"frequency_cm-1": 361, "symmetry": "B1", "allowed_in": "Raman and infrared", "gruneisen_parameter": 1.71, "slope_cm-1_per_GPa": 4.8, "kinetic_energy_and_motion": "O 85%"}, {"frequency_cm-1": 371, "symmetry": "B2", "allowed_in": "Raman and infrared", "gruneisen_parameter": 1.89, "slope_cm-1_per_GPa": 5.5, "kinetic_energy_and_motion": "O 85%"}, {"frequency_cm-1": 376, "symmetry": "B1", "allowed_in": "Raman and infrared", "gruneisen_parameter": 1.59, "slope_cm-1_per_GPa": 4.7, "kinetic_energy_and_motion": "O 91%"}, {"frequency_cm-1": 379, "symmetry": "A1", "allowed_in": "Raman and infrared", "gruneisen_parameter": 1.53, "slope_cm-1_per_GPa": 4.6, "kinetic_energy_and_motion": "O 90%"}, {"frequency_cm-1": 398, "symmetry": "A2", "allowed_in": "Raman", "gruneisen_parameter": 1.94, "slope_cm-1_per_GPa": 6.1, "kinetic_energy_and_motion": "O 88%; stretches Zn–O"}, {"frequency_cm-1": 400, "symmetry": "B1", "allowed_in": "Raman and infrared", "gruneisen_parameter": 2.03, "slope_cm-1_per_GPa": 6.4, "kinetic_energy_and_motion": "O 89%; stretches Zn–O"}, {"frequency_cm-1": 404, "symmetry": "B2", "allowed_in": "Raman and infrared", "gruneisen_parameter": 1.53, "slope_cm-1_per_GPa": 4.8, "kinetic_energy_and_motion": "O 94%"}, {"frequency_cm-1": 410, "symmetry": "A1", "allowed_in": "Raman and infrared", "gruneisen_parameter": 1.9, "slope_cm-1_per_GPa": 6.1, "kinetic_energy_and_motion": "O 89%"}, {"frequency_cm-1": 422, "symmetry": "B2", "allowed_in": "Raman and infrared", "gruneisen_parameter": 1.68, "slope_cm-1_per_GPa": 5.6, "kinetic_energy_and_motion": "O 90%; stretches Zn–O"}, {"frequency_cm-1": 424, "symmetry": "A2", "allowed_in": "Raman", "gruneisen_parameter": 1.59, "slope_cm-1_per_GPa": 5.3, "kinetic_energy_and_motion": "O 92%"}, {"frequency_cm-1": 452, "symmetry": "A1", "allowed_in": "Raman and infrared", "gruneisen_parameter": 1.93, "slope_cm-1_per_GPa": 6.9, "kinetic_energy_and_motion": "O 91%; stretches Zn–O"}, {"frequency_cm-1": 457, "symmetry": "A2", "allowed_in": "Raman", "gruneisen_parameter": 1.61, "slope_cm-1_per_GPa": 5.8, "kinetic_energy_and_motion": "O 91%; stretches Zn–O"}, {"frequency_cm-1": 463, "symmetry": "B2", "allowed_in": "Raman and infrared", "gruneisen_parameter": 1.5, "slope_cm-1_per_GPa": 5.5, "kinetic_energy_and_motion": "O 96%"}, {"frequency_cm-1": 471, "symmetry": "B1", "allowed_in": "Raman and infrared", "gruneisen_parameter": 1.77, "slope_cm-1_per_GPa": 6.6, "kinetic_energy_and_motion": "O 92%; stretches Zn–O"}, {"frequency_cm-1": 473, "symmetry": "A1", "allowed_in": "Raman and infrared", "gruneisen_parameter": 1.64, "slope_cm-1_per_GPa": 6.1, "kinetic_energy_and_motion": "O 96%; stretches Zn–O"}, {"frequency_cm-1": 489, "symmetry": "B2", "allowed_in": "Raman and infrared", "gruneisen_parameter": 1.62, "slope_cm-1_per_GPa": 6.2, "kinetic_energy_and_motion": "O 95%; stretches Zn–O"}, {"frequency_cm-1": 491, "symmetry": "B1", "allowed_in": "Raman and infrared", "gruneisen_parameter": 1.49, "slope_cm-1_per_GPa": 5.8, "kinetic_energy_and_motion": "O 95%; stretches Zn–O"}, {"frequency_cm-1": 497, "symmetry": "A1", "allowed_in": "Raman and infrared", "gruneisen_parameter": 1.78, "slope_cm-1_per_GPa": 7.0, "kinetic_energy_and_motion": "O 93%; stretches Zn–O"}, {"frequency_cm-1": 498, "symmetry": "A2", "allowed_in": "Raman", "gruneisen_parameter": 1.68, "slope_cm-1_per_GPa": 6.6, "kinetic_energy_and_motion": "O 94%; stretches Zn–O"}, {"frequency_cm-1": 525, "symmetry": "A2", "allowed_in": "Raman", "gruneisen_parameter": 1.54, "slope_cm-1_per_GPa": 6.3, "kinetic_energy_and_motion": "O 96%; stretches Zn–O"}, {"frequency_cm-1": 536, "symmetry": "B1", "allowed_in": "Raman and infrared", "gruneisen_parameter": 1.45, "slope_cm-1_per_GPa": 6.1, "kinetic_energy_and_motion": "O 96%; stretches Zn–O"}, {"frequency_cm-1": 536, "symmetry": "B2", "allowed_in": "Raman and infrared", "gruneisen_parameter": 1.48, "slope_cm-1_per_GPa": 6.2, "kinetic_energy_and_motion": "O 100%; stretches Zn–O"}], "bulk_modulus_GPa": 127, "percent_change_of_axes_for_1_percent_of_volume": {"a": 0.35, "b": 0.26, "c": 0.39}}, "ground_state": {"method": "r²SCAN", "program": "dft", "energy_above_hull_meV_per_atom": 41, "magnetic_order": "none"}, "notes_on_the_results": {"notes": ["A separate calculation of its harmonic spectrum, by frozen waves, found no imaginary mode at its own wavevectors.", "The remaining notes are on the crystal's structure and ground state.", "Learned potentials relaxed some other structures of this formula and put them higher, and DFT didn't calculate them, so one may still be lower."]}, "run_times": {"this_property": ["r²SCAN relaxation in a fixed cell, 6 runs (16 atoms, 160 k-points): from 11 s (1 step) to 24 s (4 steps) on 16 vCPUs (AMD EPYC), summing to 1.8 min.", "r²SCAN DFPT Γ-point phonons with their ground state, 3 runs (16 atoms, 160 k-points): 2.1 to 3.2 min each on 16 vCPUs (Intel Xeon), summing to 7.4 min.", "Together these used 2.5 vCPU-hours."]}}